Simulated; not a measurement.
{"formula": "NiRhSn", "space_group": "P4/nmm", "property": "Bader charges", "method": {"name": "r²SCAN, with Bader's analysis of the density", "program": "our DFT code", "known_error": "In our tests on over 100 crystals, our DFT code's and VASP's mean charges of an element differed by 0.01 e in the median, and by about 0.3 e at most, in perchlorates, where our DFT code's match a calculation with all the electrons."}, "notes": ["A Bader charge is not an oxidation state: in a salt it's usually smaller, and in an alloy it also counts how the atoms share the space.", "Our own script averages the atoms' charges, and gives any maximum of the density on a bond between two like atoms of a non-metal or metalloid to those atoms.", "Electrons between the atoms, as in an electride, count as an atom's unless the density has a maximum there.", "The values leave out spin–orbit coupling."], "values": {"mean_charges_e": {"Ni": -0.12, "Rh": -0.49, "Sn": 0.61}, "mean_basin_volumes_Å3": {"Ni": 11.8, "Rh": 18.0, "Sn": 16.0}}, "structure": {"origin_choice": 2, "cell": {"a": 3.782, "c": 6.41}, "sites": [["Ni", "2a", 0.75, 0.25, 0], ["Rh", "2c", 0.25, 0.25, 0.3241], ["Sn", "2c", 0.25, 0.25, 0.7299]], "relaxed_in": "r²SCAN", "starting_structure": "a calculated one from the Alexandria database"}, "ground_state": {"method": "r²SCAN", "program": "our DFT code", "energy_above_hull_meV_per_atom": 128, "magnetic_order": "none"}, "run_times": {"this_property": ["Our DFT code, r²SCAN single point with Bader charges (6 atoms, 968 k-points): 19 s on 4 vCPUs (Intel Xeon)."]}}